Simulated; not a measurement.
{"formula": "LiTlCe2Br8", "space_group": "P2/m", "property": "band gap", "method": {"name": "HSE06, without phonons or spin–orbit coupling", "program": "dft", "known_error": "We have no test on such magnets, and in our tests on 44 magnetic insulators of 3d metals HSE06 missed the measured gap by 0.7 eV on average."}, "notes": ["Spin–orbit coupling, which is left out, may narrow this gap.", "In our tests on 202 insulators with thallium, it took 0.15 eV off the gap in the median, and up to 1.0.", "Coordinates of k are in the reciprocal axes of the conventional cell.", "The remaining notes are on the crystal's structure and ground state.", "r²SCAN+U can choose the wrong magnetic order, or give one to a crystal that really has none."], "caution": "The crystal's structure or ground state is in some doubt; see the notes after the results.", "structure": {"cell": {"a": 6.824, "b": 9.031, "c": 7.09, "beta": 94.78}, "sites": [["Li", "1a", 0, 0, 0], ["Tl", "1b", 0, 0.5, 0], ["Ce", "2l", 0.5, 0.2417, 0.5], ["Br", "2m", 0.2678, 0, 0.6547], ["Br", "2n", 0.2757, 0.5, 0.634], ["Br", "4o", 0.2406, 0.2141, 0.1618]], "relaxed_in": "r²SCAN+U (U = 1 eV on Ce)", "starting_structure": "a calculated one from the Alexandria database"}, "values": {"band_gap_eV": 3.82, "gap_type": "indirect", "valence_top_at": "zone-boundary point k = (0.5, 0.5, 0)", "conduction_bottom_at": "zone-boundary point k = (0, 0, 0.5)", "least_direct_gap_eV": 3.86, "least_direct_gap_at": "zone-boundary point k = (0.5, 0.5, 0)", "band_gap_with_spin_orbit_eV": null, "sizes_of_the_largest_moments_within_atomic_spheres_μB": {"Ce": 0.99}}, "ground_state": {"method": "r²SCAN+U", "program": "dft", "energy_above_hull_meV_per_atom": 72, "band_gap_eV": 2.07, "band_gap_with_spin_orbit_eV": 2.01, "magnetic_order": "antiferromagnetic", "kind_of_order_is_decided_in_this_method": false}, "notes_on_the_results": {"notes": ["HSE06 with spin–orbit coupling isn't set up here for magnets. The change that the coupling makes in r²SCAN+U would leave a gap of 3.76 eV, but what it does to this partly filled shell there needn't hold in HSE06.", "The remaining notes are on the crystal's structure and ground state.", "The magnetic order is undecided, since the lowest states are too close to rank with confidence.", "The gap depends on the order: in r²SCAN+U and on the same k-points, another state, with a net moment of 2.0 μB per formula unit, has a gap that is 0.06 eV narrower."]}, "run_times": {"this_property": ["HSE06 single point with band energies (12 atoms, 20 k-points, bands at 6 k-points, spin-polarised): 6.8 min on 16 vCPUs (Intel Xeon)."]}}